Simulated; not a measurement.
{"series": "A metal's adatom takes a ligand from the terrace and desorbs (the metal and its face: Pd on Pd(111); the element that it takes: Br; the atoms of that element that it already has: 1; its other ligands, which are O atoms: 0)", "what_changes": "the atoms of that element on the cell's terrace", "about": "These values are gathered from the members' own records, and the series may have further members that aren't given here. A pair of members is compared in the methods that have both. The methods disagree on it if two put it in opposite orders, each by more than any stated margin, and it's otherwise too close to tell if one is within that margin. Signs are counted likewise. A percentage is null where the mean size is within the margin. Agreement between methods doesn't show that they're right.", "quantities": [{"quantity": "the barrier to the ligand's uptake, from the lowest earlier minimum, in eV", "methods_and_checks": ["Plane-wave PAW DFT on slabs in the DFT code, with no zero-point terms. A learned potential proposed the structures, r²SCAN+rVV10 converged them, and any other method is a single point on those. This sort of step hasn't been checked against measurements. In a related check of 14 measured bonds of H, O, Cl and I atoms to metals, r²SCAN+rVV10 overbound by a mean 12% (28% in the four with a halogen), where RPBE erred by 5%. The methods' agreement is therefore also counted without them. Each member's path starts from just one arrangement. So a difference of several tenths of an eV, or as much as a barrier itself, may only reflect the side from which the ligand comes, or a missed path."], "members": [{"member": "1", "note": "Its own record lists a doubt. Its saddle is very loose, or another motion's. The barrier's saddle is that of the approach across the terrace, with the new bond's atoms still 3.7 Å apart. The barrier counts from before a move of 1.1 Å to the path's start, whose own saddle wasn't located. Its path ends 0.22 eV above the lowest adsorbed product found. ", "r²SCAN+rVV10": 0.04, "rev-vdW-DF2": 0.09, "RPBE": 0.12}, {"member": "4", "note": "Its own record lists a doubt. The barrier's saddle is that of the approach across the terrace, with the new bond's atoms still 3.7 Å apart.", "r²SCAN+rVV10": 0.04, "rev-vdW-DF2": 0.03, "RPBE": 0.01}], "agreement": {"margin": 0.03, "rev-vdW-DF2 against r²SCAN+rVV10": {"on_each_member's_sign": {"agree": 1, "disagree": 0, "too_close_to_tell": 1}, "on_each_pair's_order": {"agree": 0, "disagree": 0, "too_close_to_tell": 1}, "mean_difference": 0.02, "mean_absolute_difference_as_percent_of_the_mean_size": 75.0, "mean_absolute_difference_in_changes_between_members_as_percent_of_their_mean_size": null}, "RPBE against r²SCAN+rVV10": {"on_each_member's_sign": {"agree": 1, "disagree": 0, "too_close_to_tell": 1}, "on_each_pair's_order": {"agree": 0, "disagree": 0, "too_close_to_tell": 1}, "mean_difference": 0.025, "mean_absolute_difference_as_percent_of_the_mean_size": 137.5, "mean_absolute_difference_in_changes_between_members_as_percent_of_their_mean_size": null}}}, {"quantity": "the reaction energy of the ligand's uptake, to the lowest adsorbed product found, in eV", "methods_and_checks": ["Plane-wave PAW DFT on slabs in the DFT code, with no zero-point terms. A learned potential proposed the structures, r²SCAN+rVV10 converged them, and any other method is a single point on those. This sort of step hasn't been checked against measurements. In a related check of 14 measured bonds of H, O, Cl and I atoms to metals, r²SCAN+rVV10 overbound by a mean 12% (28% in the four with a halogen), where RPBE erred by 5%. The methods' agreement is therefore also counted without them."], "members": [{"member": "1", "note": "Its own record lists a doubt.", "r²SCAN+rVV10": -0.34, "rev-vdW-DF2": -0.23, "RPBE": -0.14}, {"member": "4", "note": "Its own record lists a doubt.", "r²SCAN+rVV10": -0.53, "rev-vdW-DF2": -0.41, "RPBE": -0.45}], "agreement": {"margin": 0.03, "rev-vdW-DF2 against r²SCAN+rVV10": {"on_each_member's_sign": {"agree": 2, "disagree": 0}, "on_each_pair's_order": {"agree": 1, "disagree": 0}, "mean_difference": 0.115, "mean_absolute_difference_as_percent_of_the_mean_size": 26.4, "mean_absolute_difference_in_changes_between_members_as_percent_of_their_mean_size": 5.3}, "RPBE against r²SCAN+rVV10": {"on_each_member's_sign": {"agree": 2, "disagree": 0}, "on_each_pair's_order": {"agree": 1, "disagree": 0}, "mean_difference": 0.14, "mean_absolute_difference_as_percent_of_the_mean_size": 32.2, "mean_absolute_difference_in_changes_between_members_as_percent_of_their_mean_size": 63.2}}}, {"quantity": "the desorption energy of the lowest adsorbed product found, in eV", "methods_and_checks": ["Plane-wave PAW DFT on slabs in the DFT code, with no zero-point terms. A learned potential proposed the structures, r²SCAN+rVV10 converged them, and any other method is a single point on those. This sort of step hasn't been checked against measurements. In a related check of 14 measured bonds of H, O, Cl and I atoms to metals, r²SCAN+rVV10 overbound by a mean 12% (28% in the four with a halogen), where RPBE erred by 5%. The methods' agreement is therefore also counted without them."], "members": [{"member": "1", "note": "Its own record lists a doubt.", "r²SCAN+rVV10": 4.64, "rev-vdW-DF2": 4.06, "RPBE": 2.43}, {"member": "4", "note": "Its own record lists a doubt.", "r²SCAN+rVV10": 4.24, "rev-vdW-DF2": 3.72, "RPBE": 2.09}], "agreement": {"margin": 0.03, "all methods but RPBE": {"on_each_member's_sign": {"agree": 2, "disagree": 0}, "on_each_pair's_order": {"agree": 1, "disagree": 0}}, "all methods": {"on_each_member's_sign": {"agree": 2, "disagree": 0}, "on_each_pair's_order": {"agree": 1, "disagree": 0}}, "rev-vdW-DF2 against r²SCAN+rVV10": {"on_each_member's_sign": {"agree": 2, "disagree": 0}, "on_each_pair's_order": {"agree": 1, "disagree": 0}, "mean_difference": -0.55, "mean_absolute_difference_as_percent_of_the_mean_size": 12.4, "mean_absolute_difference_in_changes_between_members_as_percent_of_their_mean_size": 15.0}, "RPBE against r²SCAN+rVV10": {"on_each_member's_sign": {"agree": 2, "disagree": 0}, "on_each_pair's_order": {"agree": 1, "disagree": 0}, "mean_difference": -2.18, "mean_absolute_difference_as_percent_of_the_mean_size": 49.1, "mean_absolute_difference_in_changes_between_members_as_percent_of_their_mean_size": 15.0}}}, {"quantity": "the reaction energy, to the product in the gas, in eV", "methods_and_checks": ["Plane-wave PAW DFT on slabs in the DFT code, with no zero-point terms. A learned potential proposed the structures, r²SCAN+rVV10 converged them, and any other method is a single point on those. This sort of step hasn't been checked against measurements. In a related check of 14 measured bonds of H, O, Cl and I atoms to metals, r²SCAN+rVV10 overbound by a mean 12% (28% in the four with a halogen), where RPBE erred by 5%. The methods' agreement is therefore also counted without them."], "members": [{"member": "1", "note": "Its own record lists a doubt.", "r²SCAN+rVV10": 4.31, "rev-vdW-DF2": 3.83, "RPBE": 2.29}, {"member": "4", "note": "Its own record lists a doubt.", "r²SCAN+rVV10": 3.71, "rev-vdW-DF2": 3.31, "RPBE": 1.63}], "agreement": {"margin": 0.03, "all methods but RPBE": {"on_each_member's_sign": {"agree": 2, "disagree": 0}, "on_each_pair's_order": {"agree": 1, "disagree": 0}}, "all methods": {"on_each_member's_sign": {"agree": 2, "disagree": 0}, "on_each_pair's_order": {"agree": 1, "disagree": 0}}, "rev-vdW-DF2 against r²SCAN+rVV10": {"on_each_member's_sign": {"agree": 2, "disagree": 0}, "on_each_pair's_order": {"agree": 1, "disagree": 0}, "mean_difference": -0.44, "mean_absolute_difference_as_percent_of_the_mean_size": 11.0, "mean_absolute_difference_in_changes_between_members_as_percent_of_their_mean_size": 13.3}, "RPBE against r²SCAN+rVV10": {"on_each_member's_sign": {"agree": 2, "disagree": 0}, "on_each_pair's_order": {"agree": 1, "disagree": 0}, "mean_difference": -2.05, "mean_absolute_difference_as_percent_of_the_mean_size": 51.1, "mean_absolute_difference_in_changes_between_members_as_percent_of_their_mean_size": 10.0}}}]}